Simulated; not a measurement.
{"material": "amorphous Si₇₉H₂₁ at 2.302 g/cm³", "family": "covalent amorphous films", "design": {"base": "Si", "second": "H", "second_percent": 21, "third": null, "third_percent": 0, "fourth": null, "fourth_percent": 0, "packing": 103}, "nominal_atomic_percent": {"H": 21.0, "Si": 79.0}, "method": "One cell of this glass, which learned potentials quenched from the melt and DFT then relaxed. One cell's values scatter about the glass's. Springs hindered gas molecules from forming while it was hot, and where there is Si they also hinder any O from bonding to C or H. The density is an input. So fast a quench leaves far more dangling bonds than a real film has, and the composition may really crystallise or unmix. VASP then calculated the cells in r²SCAN+rVV10 at one k-point, without spin. A cell counts as relaxed if no force is over 0.15 eV/Å. A learned potential proposes how the ions follow a strain or a field, and directions in which it slides are pinned. That can leave one cell's modulus a fifth too high. The moduli are Voigt's averages, an upper bound. Neighbours are counted within 0.4 Å of the sum of their covalent radii but not across four-membered rings, and their means are over the atoms other than hydrogen. The mean bond length averages each kind of bond's median, and leaves out bonds to hydrogen. The formation energy is from the elements' crystals and molecules, whose runs had their own cutoff and k-meshes, with no correction. The electrons' responses are plain r²SCAN's. The spectrum is of independent electrons on a finer mesh, with the empty bands raised by HSE06's shift. The index is at 633 nm, from ε∞ in a finite field, with that spectrum's dispersion. A defect's absorption can pull a cell's index below √ε∞.", "check_against_measurements": {"summary": "Against measurements on deposited films, at their measured densities, this method's mean error, and its root-mean-square error in a change, were: Young's modulus 15% high and 31% (9 cases, and 4 with no value); index 31% high and 76% (10 cases, and 7 with no value); dielectric constant κ 4% low and 23% (13 cases, and 1 with no value). Over amorphous materials of all sorts, they were 1% high and 2% for 50 bond lengths, and 1% high and 13% for 53 coordination numbers. The index did no better than predicting no change. No formation energy or thermal conductivity was compared.", "properties": {"Young's modulus": {"bar": "missed, with an error in a change of 31%, against a bar of 22% and 143% for predicting no change", "least_change_taken_as_resolved": "37%"}, "dielectric constant κ": {"bar": "missed, with an error in a change of 23%, against a bar of 15% and 40% for predicting no change", "least_change_taken_as_resolved": "27%"}, "mean bond length": {"bar": "missed, with an error in a change of 2.7% among films, against a bar of 2% and 22% for predicting no change", "least_change_taken_as_resolved": "4%"}, "mean coordination number": {"bar": "missed, with an error in a change of 13% (15% among films), against a bar of 10% and 69% for predicting no change", "least_change_taken_as_resolved": "17%"}}, "failed": {"refractive index": "an error in a change of 76%, against a bar of 3.5% and 18% for predicting no change"}}, "atoms_in_the_cell": {"H": 24, "Si": 90}, "density_g_per_cm3": 2.302, "youngs_modulus_gpa": 107.732, "mean_coordination": 3.978, "mean_bond_length_angstrom": 2.334, "formation_energy_ev_per_atom": 0.246, "pressure_gpa": 3.787, "bulk_modulus_gpa": 71.647, "shear_modulus_gpa": 43.114, "hse06_gap_between_levels_at_gamma_ev": 0.278, "failures": ["It gave no response to a field. Its gap in r²SCAN is under 0.25 eV, which is too narrow for a finite field."], "structure_from_the_learned_potential": {"cubic_cell_side_angstrom": 12.256, "positions_angstrom": {"H": [[8.744, 7.942, 8.711], [3.325, 9.746, 4.504], [1.471, 6.078, 7.42], [6.198, 5.751, 7.162], [8.073, 9.632, 10.357], [3.158, 3.229, 11.713], [9.413, 3.554, 10.106], [11.12, 8.286, 0.627], [8.477, 2.327, 11.664], [10.04, 4.209, 8.032], [5.214, 4.351, 11.844], [4.808, 4.936, 8.398], [8.303, 4.244, 0.614], [6.113, 5.619, 9.746], [6.99, 8.576, 0.025], [8.724, 0.129, 10.766], [7.835, 6.236, 10.542], [10.517, 6.566, 8.254], [5.826, 4.703, 1.556], [1.062, 7.877, 11.914], [9.634, 2.109, 1.322], [1.209, 10.353, 3.421], [1.033, 8.42, 7.344], [8.386, 5.761, 8.715]], "Si": [[4.034, 9.223, 12.121], [9.021, 5.514, 0.921], [3.984, 0.939, 11.897], [0.499, 4.611, 0.094], [10.126, 0.656, 10.704], [1.679, 0.782, 11.57], [2.094, 10.918, 2.359], [0.264, 5.245, 10.124], [2.931, 3.679, 2.661], [3.735, 0.158, 3.128], [2.491, 11.443, 6.95], [4.052, 4.291, 4.678], [5.629, 6.443, 1.73], [7.066, 11.841, 0.848], [10.852, 6.801, 9.688], [8.86, 10.343, 0.941], [4.74, 7.892, 3.35], [5.729, 1.448, 10.32], [0.055, 3.227, 8.917], [3.178, 8.938, 1.975], [2.466, 5.389, 1.089], [7.299, 8.139, 8.427], [2.831, 9.498, 10.107], [4.201, 7.693, 6.764], [3.78, 4.574, 11.502], [9.098, 9.075, 11.289], [7.19, 1.748, 12.09], [8.817, 4.934, 7.583], [10.573, 8.91, 3.622], [10.363, 8.231, 5.844], [0.053, 10.834, 5.717], [11.979, 5.25, 5.178], [8.391, 8.987, 2.807], [2.738, 2.991, 6.106], [3.609, 4.518, 9.157], [6.456, 7.104, 6.539], [5.863, 10.595, 6.094], [0.95, 2.42, 2.867], [9.65, 5.873, 5.629], [7.531, 6.099, 4.663], [0.665, 0.419, 4.21], [5.209, 11.163, 11.928], [1.578, 1.292, 9.305], [0.53, 3.593, 6.632], [5.532, 11.478, 9.667], [5.882, 11.55, 2.861], [3.334, 2.446, 8.278], [7.02, 0.693, 4.272], [3.69, 9.766, 5.954], [7.784, 6.767, 2.444], [5.789, 7.054, 9.872], [1.305, 6.908, 4.537], [6.4, 9.566, 3.975], [7.524, 2.764, 3.375], [11.034, 11.303, 3.462], [6.265, 3.061, 1.489], [9.501, 3.518, 4.318], [1.582, 7.319, 2.211], [9.115, 11.985, 4.55], [9.056, 6.741, 11.21], [0.856, 9.185, 11.231], [3.273, 11.569, 9.131], [0.412, 8.528, 5.989], [6.407, 4.037, 4.928], [10.922, 11.282, 9.213], [9.886, 10.528, 6.168], [5.772, 7.734, 12.065], [11.121, 9.133, 10.099], [11.584, 7.651, 1.902], [0.831, 11.068, 0.356], [9.843, 1.646, 5.623], [7.165, 3.352, 7.069], [6.923, 10.378, 8.159], [0.323, 12.211, 7.791], [10.085, 2.495, 9.292], [3.65, 7.626, 9.015], [8.931, 11.527, 8.006], [12.045, 1.478, 6.082], [4.222, 1.991, 1.743], [0.506, 2.327, 0.584], [1.983, 6.046, 8.821], [10.927, 11.447, 1.203], [3.254, 0.805, 5.374], [11.525, 3.943, 3.348], [11.174, 5.382, 1.588], [10.69, 1.363, 0.581], [8.71, 1.606, 7.613], [3.542, 6.527, 4.931], [5.557, 0.654, 6.11], [5.588, 2.013, 8.079]]}}, "structure_relaxed_by_dft": {"cubic_cell_side_angstrom": 12.256, "positions_angstrom": {"H": [[8.806, 8.012, 8.709], [3.297, 9.797, 4.529], [1.568, 5.932, 7.413], [6.155, 5.782, 7.13], [8.047, 9.656, 10.363], [3.158, 3.223, 11.794], [9.293, 3.505, 10.182], [11.103, 8.314, 0.658], [8.576, 2.237, 11.714], [9.928, 4.355, 8.281], [5.273, 4.266, 12.062], [4.863, 4.838, 8.458], [8.241, 4.299, 0.611], [6.221, 5.575, 9.704], [6.976, 8.583, 0.043], [8.805, 0.03, 10.826], [7.896, 6.153, 10.539], [10.508, 6.586, 8.222], [5.447, 5.091, 1.881], [1.011, 7.839, 11.908], [9.741, 2.135, 1.326], [1.158, 10.435, 3.301], [1.056, 8.402, 7.326], [8.247, 5.96, 8.543]], "Si": [[4.032, 9.132, 12.095], [9.038, 5.528, 0.921], [4.019, 0.869, 11.827], [0.51, 4.586, 0.056], [10.175, 0.638, 10.671], [1.728, 0.747, 11.459], [2.12, 10.921, 2.266], [0.271, 5.32, 10.121], [2.946, 3.656, 2.663], [3.716, 0.161, 3.135], [2.49, 11.51, 7.025], [4.035, 4.276, 4.699], [5.746, 6.57, 1.782], [7.032, 11.804, 0.843], [10.852, 6.852, 9.651], [8.86, 10.355, 0.949], [4.741, 7.946, 3.374], [5.779, 1.411, 10.292], [12.172, 3.352, 8.893], [3.189, 8.938, 1.961], [2.44, 5.369, 1.104], [7.355, 8.144, 8.405], [2.86, 9.419, 10.077], [4.22, 7.736, 6.742], [3.851, 4.536, 11.594], [9.081, 9.095, 11.289], [7.252, 1.683, 12.032], [8.758, 4.957, 7.599], [10.61, 8.906, 3.684], [10.3, 8.181, 5.884], [0.033, 10.765, 5.588], [12.001, 5.26, 5.116], [8.431, 9.042, 2.848], [2.704, 2.991, 6.14], [3.67, 4.436, 9.244], [6.467, 7.141, 6.524], [5.847, 10.61, 6.104], [0.983, 2.38, 2.838], [9.647, 5.643, 5.577], [7.531, 6.111, 4.696], [0.57, 0.462, 4.247], [5.208, 11.08, 11.899], [1.364, 1.511, 9.307], [0.474, 3.619, 6.608], [5.582, 11.429, 9.659], [5.86, 11.548, 2.867], [3.274, 2.39, 8.32], [6.983, 0.733, 4.251], [3.648, 9.819, 5.987], [7.897, 6.804, 2.498], [5.854, 7.005, 9.826], [1.33, 6.908, 4.528], [6.404, 9.58, 3.998], [7.534, 2.821, 3.375], [11.019, 11.334, 3.428], [6.299, 2.897, 1.46], [9.543, 3.493, 4.31], [1.583, 7.327, 2.202], [9.068, 11.957, 4.502], [9.075, 6.762, 11.203], [0.871, 9.146, 11.195], [3.328, 11.513, 9.202], [0.38, 8.487, 5.98], [6.38, 4.058, 4.928], [10.946, 11.286, 9.156], [9.884, 10.525, 6.124], [5.809, 7.684, 12.019], [11.107, 9.167, 10.099], [11.587, 7.655, 1.923], [0.856, 11.058, 0.278], [9.777, 1.606, 5.594], [7.102, 3.376, 7.094], [6.962, 10.375, 8.151], [0.341, 0.031, 7.794], [10.001, 2.513, 9.309], [3.701, 7.567, 8.994], [8.949, 11.552, 7.963], [11.964, 1.507, 6.106], [4.192, 1.958, 1.687], [0.587, 2.296, 0.541], [2.057, 5.967, 8.826], [10.957, 11.42, 1.163], [3.267, 0.821, 5.403], [11.564, 3.903, 3.315], [11.201, 5.36, 1.566], [10.758, 1.355, 0.559], [8.666, 1.634, 7.596], [3.567, 6.538, 4.923], [5.555, 0.68, 6.107], [5.54, 2.019, 8.09]]}}, "run_times": ["melt and quenches on learned NEPs in LAMMPS, and an anneal on PET-MAD-S 1.6, 6 runs (114 to 115 atoms): 4,934 to 7,920 s each on 4 vCPUs (AMD EPYC).", "r²SCAN+rVV10 relaxation in VASP, 6 runs (114 to 115 atoms): 272 to 1,510 s each on 16 vCPUs (AMD EPYC).", "r²SCAN response to a field in VASP, 2 runs (115 atoms): 717 to 1,040 s each on 16 vCPUs (AMD EPYC, Intel Xeon).", "r²SCAN+rVV10 force constants in VASP, 2 runs (115 atoms): 295 to 443 s each on 16 vCPUs (AMD EPYC, Intel Xeon).", "r²SCAN+rVV10 elastic constants in VASP, 6 runs (114 to 115 atoms): 464 to 855 s each on 16 vCPUs (AMD EPYC, Intel Xeon).", "HSE06 levels in VASP, 4 runs (114 to 115 atoms): 53 to 129 s each on 16 vCPUs (AMD EPYC, Intel Xeon).", "r²SCAN optical spectrum in VASP, 4 runs (114 to 115 atoms): 205 to 415 s each on 16 vCPUs (AMD EPYC, Intel Xeon).", "r²SCAN response to a field in VASP, with no result, 2 runs: 34 to 39 s each on 16 vCPUs (AMD EPYC, Intel Xeon)."]}